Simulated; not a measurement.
{"formula": "TaFeCoGa", "space_group": "F-43m", "property": "magnetic moments under pressure", "method": {"name": "r²SCAN, from cells of slightly less and more volume with the shape and atoms relaxed, at 0 K", "program": "dft", "known_error": "In our tests of r²SCAN on three strongly magnetic metals, the net moment's fall with pressure was within 12% of the measured one in two of them, but three times too small in YFe₂, and in 29 crystals whose d ln m/d ln V was 1 or more, another meta-GGA found no magnetic order in half, and typically differed by a factor of two in the rest."}, "notes": ["The values leave out spin–orbit coupling.", "The remaining notes are on the crystal's structure and ground state.", "r²SCAN puts the magnetic metals Cr, Fe and Co too low in energy beside many of their compounds, so one that has been made can seem unstable, most of all where that element is among its competing phases.", "r²SCAN can give a metal moments that are too large, or that the real one lacks, and can choose the wrong order."], "caution": "The crystal's structure or ground state is in some doubt; see the notes after the results.", "values": {"log_moment_slope_with_log_volume": 2.24, "hydrostatic_bulk_modulus_GPa": 194}, "structure": {"cell": {"a": 5.929}, "sites": [["Ta", "4a", 0, 0, 0], ["Fe", "4c", 0.25, 0.25, 0.25], ["Co", "4d", 0.75, 0.75, 0.75], ["Ga", "4b", 0.5, 0.5, 0.5]], "relaxed_in": "r²SCAN", "starting_structure": "a calculated one from the Open Quantum Materials Database"}, "ground_state": {"method": "r²SCAN", "program": "dft", "energy_above_hull_meV_per_atom": 30, "magnetic_order": "antiferromagnetic"}, "notes_on_the_results": {"notes": ["With 2% less and more volume (steps of 0.02 in ln V), and the shape and atoms relaxed, in the same magnetic order, the pressure changes by +4.07 and −3.68 GPa, which is a bulk modulus of 194 GPa.", "The integral of the spin density's size, which is 0.80 μB per atom, changes by −4.44% when squeezed and by +4.54% when stretched, so d ln m/d ln V is 2.24.", "The remaining notes are on the crystal's structure and ground state.", "In its magnetic order, a distortion strains the crystal by up to 2.6%, which is averaged out in the structure that is given."]}, "run_times": {"this_property": ["r²SCAN relaxation in a fixed cell, 5 runs (16 atoms, 432 k-points, spin-polarised, 1 step): 25 to 41 s each on 16 vCPUs (AMD EPYC), summing to 2.5 min."]}}